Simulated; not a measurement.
{"material": "amorphous P₀.₉Hf₀.₁O₂.₄₅ on GaN", "family": "amorphous insulators on GaN and silicon carbide", "design": {"channel": "GaN", "host": "P", "guest": "Hf", "share": 0.1, "nitrogen": 0}, "what": "one periodic stack of amorphous P₀.₉Hf₀.₁O₂.₄₅ and GaN(0001), with two interfaces", "formula": "Ga120Hf3H18N120O90P30", "method": "Quenched from the melt with the learned potential PET-MAD, and partly relaxed in r²SCAN with the channel's inner planes held. The barriers use this stack's line-up, HSE06 edges for the channel, and dielectric-dependent PBE0 edges for the vibrating glass. The channel is two mirrored halves, whose backs are capped with hydrogen and face each other across a gap.", "check_against_measurements": {"summary": "Barriers for holes were compared with 18 photoemission values from three groups, mostly of simple oxides on GaN. A change of insulator within one group's values was 0.63 eV off, against 1.03 eV for predicting no change, but among the metal oxides alone it was hardly better than predicting no change. Barriers for electrons failed the same check (1.6 eV off, no better than no change), and oxynitrides, the interface's own dipole and the other properties are unchecked.", "properties": {"barrier for holes": {"bar": "missed, with an error in a change of 0.63 eV, where 0.5 was allowed and predicting no change gives 1.03", "least_change_taken_as_resolved": "0.65 eV"}}, "failed": {"barrier for electrons": "an error in a change of 1.63 eV, against a bar of 0.50 and 1.60 for predicting no change"}}, "known_limit": "Against 12 measured cases on GaN and SiC, ten of this method's conduction edges were within about 0.8 eV, as often high as low. MgO's was about 3 eV too low, and that of an oxide of Al and Ti 1.5 eV too high. So a change in the barrier for electrons between insulators was no better than predicting none.", "caveats": ["By our own rule, a cell is partly crystallised if its cations' strongest Bragg peak is over half a perfect crystal's. Glassy ones have 0.15 to 0.4 of it, and some lie between.", "The hybrid's gaps of these glasses can miss those of real films by about 2 eV either way. Silica's is 9.9 eV against a measured 8.9 (Afanas'ev and Stesmans, 2000), and MgO's barriers on GaN are 2.3 eV for holes and 0.1 for electrons, against a measured 1.2 and 2.8 (Supardan and colleagues, 2019)."], "quench_ps": 13.8, "partly_crystallised": false, "strongest_bragg_peak_of_the_cations": 0.242, "barriers_ev": {"electrons": null, "holes": null}, "r2scan_gap_at_one_k_point_ev": 0.094, "largest_force_left_ev_angstrom": 0.158, "structure_from_learned_potential": {"lattice_angstrom": [[9.567, 5.524, 0.0], [-9.567, 5.524, 0.0], [0.0, 0.0, 51.235]], "sites_fractional": [["Ga", 0.9992, 0.4985, 0.5468], ["Ga", 0.1672, 0.8323, 0.5441], ["Ga", 0.0028, 0.9975, 0.5479], ["Ga", 0.1625, 0.3344, 0.549], ["Ga", 0.3398, 0.6698, 0.5492], ["Ga", 0.335, 0.1697, 0.5471], ["Ga", 0.5004, 0.4974, 0.5477], ["Ga", 0.6659, 0.8363, 0.5482], ["Ga", 0.5002, 0.0047, 0.549], ["Ga", 0.667, 0.3351, 0.5465], ["Ga", 0.8374, 0.6707, 0.5482], ["Ga", 0.8351, 0.1666, 0.5441], ["N", 0.1708, 0.6636, 0.5357], ["N", 0.3349, 0.0027, 0.5352], ["N", 0.1662, 0.1693, 0.5365], ["N", 0.3332, 0.4996, 0.5368], ["N", 0.5004, 0.8384, 0.5357], ["N", 0.5007, 0.3342, 0.5335], ["N", 0.667, 0.6682, 0.5368], ["N", 0.835, 0.9967, 0.5355], ["N", 0.6662, 0.1672, 0.5352], ["N", 0.8341, 0.5031, 0.5355], ["N", 0.9997, 0.8332, 0.5332], ["N", 0.0021, 0.3351, 0.5332], ["Ga", 0.1676, 0.6654, 0.497], ["Ga", 0.3344, 0.0012, 0.4968], ["Ga", 0.1664, 0.1673, 0.4975], ["Ga", 0.3329, 0.4997, 0.4977], ["Ga", 0.4998, 0.8342, 0.4973], ["Ga", 0.5, 0.3336, 0.4963], ["Ga", 0.6669, 0.6668, 0.4976], ["Ga", 0.8337, 0.9986, 0.4969], ["Ga", 0.6657, 0.1665, 0.4967], ["Ga", 0.8335, 0.5008, 0.497], ["Ga", 0.9992, 0.8333, 0.4961], ["Ga", 0.0012, 0.3341, 0.4961], ["N", 0.0, 0.5, 0.4844], ["N", 0.1667, 0.8333, 0.4844], ["N", 0.0, 0.0, 0.4844], ["N", 0.1667, 0.3333, 0.4844], ["N", 0.3333, 0.6667, 0.4844], ["N", 0.3333, 0.1667, 0.4844], ["N", 0.5, 0.5, 0.4844], ["N", 0.6667, 0.8333, 0.4844], ["N", 0.5, 0.0, 0.4844], ["N", 0.6667, 0.3333, 0.4844], ["N", 0.8333, 0.6667, 0.4844], ["N", 0.8333, 0.1667, 0.4844], ["Ga", 0.0, 0.5, 0.4462], ["Ga", 0.1667, 0.8333, 0.4462], ["Ga", 0.0, 0.0, 0.4462], ["Ga", 0.1667, 0.3333, 0.4462], ["Ga", 0.3333, 0.6667, 0.4462], ["Ga", 0.3333, 0.1667, 0.4462], ["Ga", 0.5, 0.5, 0.4462], ["Ga", 0.6667, 0.8333, 0.4462], ["Ga", 0.5, 0.0, 0.4462], ["Ga", 0.6667, 0.3333, 0.4462], ["Ga", 0.8333, 0.6667, 0.4462], ["Ga", 0.8333, 0.1667, 0.4462], ["N", 0.1667, 0.6667, 0.4338], ["N", 0.3333, 1.0, 0.4338], ["N", 0.1667, 0.1667, 0.4338], ["N", 0.3333, 0.5, 0.4338], ["N", 0.5, 0.8333, 0.4338], ["N", 0.5, 0.3333, 0.4338], ["N", 0.6667, 0.6667, 0.4338], ["N", 0.8333, 1.0, 0.4338], ["N", 0.6667, 0.1667, 0.4338], ["N", 0.8333, 0.5, 0.4338], ["N", 0.0, 0.8333, 0.4338], ["N", 1.0, 0.3333, 0.4338], ["Ga", 0.1667, 0.6667, 0.3956], ["Ga", 0.3333, 1.0, 0.3956], ["Ga", 0.1667, 0.1667, 0.3956], ["Ga", 0.3333, 0.5, 0.3956], ["Ga", 0.5, 0.8333, 0.3956], ["Ga", 0.5, 0.3333, 0.3956], ["Ga", 0.6667, 0.6667, 0.3956], ["Ga", 0.8333, 1.0, 0.3956], ["Ga", 0.6667, 0.1667, 0.3956], ["Ga", 0.8333, 0.5, 0.3956], ["Ga", 0.0, 0.8333, 0.3956], ["Ga", 1.0, 0.3333, 0.3956], ["N", 0.0, 0.5, 0.3831], ["N", 0.1667, 0.8333, 0.3831], ["N", 0.0, 0.0, 0.3831], ["N", 0.1667, 0.3333, 0.3831], ["N", 0.3333, 0.6667, 0.3831], ["N", 0.3333, 0.1667, 0.3831], ["N", 0.5, 0.5, 0.3831], ["N", 0.6667, 0.8333, 0.3831], ["N", 0.5, 0.0, 0.3831], ["N", 0.6667, 0.3333, 0.3831], ["N", 0.8333, 0.6667, 0.3831], ["N", 0.8333, 0.1667, 0.3831], ["Ga", 0.0, 0.5, 0.3449], ["Ga", 0.1667, 0.8333, 0.3449], ["Ga", 0.0, 0.0, 0.3449], ["Ga", 0.1667, 0.3333, 0.3449], ["Ga", 0.3333, 0.6667, 0.3449], ["Ga", 0.3333, 0.1667, 0.3449], ["Ga", 0.5, 0.5, 0.3449], ["Ga", 0.6667, 0.8333, 0.3449], ["Ga", 0.5, 0.0, 0.3449], ["Ga", 0.6667, 0.3333, 0.3449], ["Ga", 0.8333, 0.6667, 0.3449], ["Ga", 0.8333, 0.1667, 0.3449], ["N", 0.1667, 0.6667, 0.3324], ["N", 0.3333, 1.0, 0.3324], ["N", 0.1667, 0.1667, 0.3324], ["N", 0.3333, 0.5, 0.3324], ["N", 0.5, 0.8333, 0.3324], ["N", 0.5, 0.3333, 0.3324], ["N", 0.6667, 0.6667, 0.3324], ["N", 0.8333, 1.0, 0.3324], ["N", 0.6667, 0.1667, 0.3324], ["N", 0.8333, 0.5, 0.3324], ["N", 0.0, 0.8333, 0.3324], ["N", 1.0, 0.3333, 0.3324], ["H", 0.3333, 1.0, 0.3125], ["H", 0.1667, 0.1667, 0.3125], ["H", 0.3333, 0.5, 0.3125], ["H", 0.5, 0.8333, 0.3125], ["H", 0.6667, 0.6667, 0.3125], ["H", 0.6667, 0.1667, 0.3125], ["H", 0.8333, 0.5, 0.3125], ["H", 0.0, 0.8333, 0.3125], ["H", 1.0, 0.3333, 0.3125], ["Ga", 0.0005, 0.4987, 0.0017], ["Ga", 0.1705, 0.8353, 0.0015], ["Ga", 0.0002, 0.9957, 0.9995], ["Ga", 0.1673, 0.3309, 0.0019], ["Ga", 0.3341, 0.6656, 0.0016], ["Ga", 0.3321, 0.1605, 0.9997], ["Ga", 0.4977, 0.5006, 0.0013], ["Ga", 0.6655, 0.835, 0.0015], ["Ga", 0.4975, 0.9983, 0.0016], ["Ga", 0.6652, 0.3322, 0.9994], ["Ga", 0.8316, 0.67, 0.0006], ["Ga", 0.8366, 0.1692, 0.0005], ["N", 0.1668, 0.6655, 0.0124], ["N", 0.3339, 0.0002, 0.0147], ["N", 0.1658, 0.162, 0.012], ["N", 0.3315, 0.4981, 0.0136], ["N", 0.4986, 0.8325, 0.0135], ["N", 0.4983, 0.3324, 0.0113], ["N", 0.664, 0.6672, 0.0131], ["N", 0.8358, 0.0016, 0.0119], ["N", 0.6682, 0.1673, 0.0118], ["N", 0.8318, 0.501, 0.0114], ["N", 0.0009, 0.8313, 0.0128], ["N", 0.0017, 0.333, 0.0135], ["Ga", 0.167, 0.6669, 0.051], ["Ga", 0.3334, 0.0003, 0.0517], ["Ga", 0.1667, 0.1653, 0.0505], ["Ga", 0.3331, 0.4998, 0.0514], ["Ga", 0.4998, 0.8334, 0.0513], ["Ga", 0.4995, 0.3326, 0.0504], ["Ga", 0.6663, 0.6668, 0.0512], ["Ga", 0.8343, 0.0006, 0.0506], ["Ga", 0.6669, 0.1668, 0.0506], ["Ga", 0.8328, 0.5002, 0.0505], ["Ga", 0.0004, 0.8334, 0.0509], ["Ga", 0.0004, 0.3331, 0.0514], ["N", 0.0, 0.5, 0.0632], ["N", 0.1667, 0.8333, 0.0632], ["N", 0.0, 0.0, 0.0632], ["N", 0.1667, 0.3333, 0.0632], ["N", 0.3333, 0.6667, 0.0632], ["N", 0.3333, 0.1667, 0.0632], ["N", 0.5, 0.5, 0.0632], ["N", 0.6667, 0.8333, 0.0632], ["N", 0.5, 0.0, 0.0632], ["N", 0.6667, 0.3333, 0.0632], ["N", 0.8333, 0.6667, 0.0632], ["N", 0.8333, 0.1667, 0.0632], ["Ga", 0.0, 0.5, 0.1014], ["Ga", 0.1667, 0.8333, 0.1014], ["Ga", 0.0, 0.0, 0.1014], ["Ga", 0.1667, 0.3333, 0.1014], ["Ga", 0.3333, 0.6667, 0.1014], ["Ga", 0.3333, 0.1667, 0.1014], ["Ga", 0.5, 0.5, 0.1014], ["Ga", 0.6667, 0.8333, 0.1014], ["Ga", 0.5, 0.0, 0.1014], ["Ga", 0.6667, 0.3333, 0.1014], ["Ga", 0.8333, 0.6667, 0.1014], ["Ga", 0.8333, 0.1667, 0.1014], ["N", 0.1667, 0.6667, 0.1139], ["N", 0.3333, 1.0, 0.1139], ["N", 0.1667, 0.1667, 0.1139], ["N", 0.3333, 0.5, 0.1139], ["N", 0.5, 0.8333, 0.1139], ["N", 0.5, 0.3333, 0.1139], ["N", 0.6667, 0.6667, 0.1139], ["N", 0.8333, 1.0, 0.1139], ["N", 0.6667, 0.1667, 0.1139], ["N", 0.8333, 0.5, 0.1139], ["N", 0.0, 0.8333, 0.1139], ["N", 1.0, 0.3333, 0.1139], ["Ga", 0.1667, 0.6667, 0.1521], ["Ga", 0.3333, 1.0, 0.1521], ["Ga", 0.1667, 0.1667, 0.1521], ["Ga", 0.3333, 0.5, 0.1521], ["Ga", 0.5, 0.8333, 0.1521], ["Ga", 0.5, 0.3333, 0.1521], ["Ga", 0.6667, 0.6667, 0.1521], ["Ga", 0.8333, 1.0, 0.1521], ["Ga", 0.6667, 0.1667, 0.1521], ["Ga", 0.8333, 0.5, 0.1521], ["Ga", 0.0, 0.8333, 0.1521], ["Ga", 1.0, 0.3333, 0.1521], ["N", 0.0, 0.5, 0.1646], ["N", 0.1667, 0.8333, 0.1646], ["N", 0.0, 0.0, 0.1646], ["N", 0.1667, 0.3333, 0.1646], ["N", 0.3333, 0.6667, 0.1646], ["N", 0.3333, 0.1667, 0.1646], ["N", 0.5, 0.5, 0.1646], ["N", 0.6667, 0.8333, 0.1646], ["N", 0.5, 0.0, 0.1646], ["N", 0.6667, 0.3333, 0.1646], ["N", 0.8333, 0.6667, 0.1646], ["N", 0.8333, 0.1667, 0.1646], ["Ga", 0.0, 0.5, 0.2028], ["Ga", 0.1667, 0.8333, 0.2028], ["Ga", 0.0, 0.0, 0.2028], ["Ga", 0.1667, 0.3333, 0.2028], ["Ga", 0.3333, 0.6667, 0.2028], ["Ga", 0.3333, 0.1667, 0.2028], ["Ga", 0.5, 0.5, 0.2028], ["Ga", 0.6667, 0.8333, 0.2028], ["Ga", 0.5, 0.0, 0.2028], ["Ga", 0.6667, 0.3333, 0.2028], ["Ga", 0.8333, 0.6667, 0.2028], ["Ga", 0.8333, 0.1667, 0.2028], ["N", 0.1667, 0.6667, 0.2153], ["N", 0.3333, 1.0, 0.2153], ["N", 0.1667, 0.1667, 0.2153], ["N", 0.3333, 0.5, 0.2153], ["N", 0.5, 0.8333, 0.2153], ["N", 0.5, 0.3333, 0.2153], ["N", 0.6667, 0.6667, 0.2153], ["N", 0.8333, 1.0, 0.2153], ["N", 0.6667, 0.1667, 0.2153], ["N", 0.8333, 0.5, 0.2153], ["N", 0.0, 0.8333, 0.2153], ["N", 1.0, 0.3333, 0.2153], ["H", 0.3333, 1.0, 0.2352], ["H", 0.1667, 0.1667, 0.2352], ["H", 0.3333, 0.5, 0.2352], ["H", 0.5, 0.8333, 0.2352], ["H", 0.6667, 0.6667, 0.2352], ["H", 0.6667, 0.1667, 0.2352], ["H", 0.8333, 0.5, 0.2352], ["H", 0.0, 0.8333, 0.2352], ["H", 1.0, 0.3333, 0.2352], ["O", 0.3055, 0.7621, 0.8424], ["O", 0.6972, 0.4704, 0.9224], ["O", 0.7905, 0.496, 0.6999], ["O", 0.9681, 0.4484, 0.582], ["O", 0.8302, 0.1611, 0.8336], ["O", 0.9892, 0.8521, 0.852], ["P", 0.7219, 0.5144, 0.8892], ["P", 0.1859, 0.8254, 0.6348], ["O", 0.7576, 0.6683, 0.8908], ["O", 0.3997, 0.8213, 0.8872], ["O", 0.0446, 0.6914, 0.7065], ["O", 0.5402, 0.6722, 0.6198], ["O", 0.5539, 0.0246, 0.8265], ["O", 0.7675, 0.816, 0.6466], ["P", 0.9746, 0.3195, 0.5912], ["O", 0.4441, 0.2271, 0.8303], ["P", 0.1345, 0.0904, 0.7615], ["P", 0.8956, 0.6598, 0.7033], ["O", 0.6893, 0.2381, 0.7111], ["O", 0.9697, 0.073, 0.8576], ["O", 0.3788, 0.6764, 0.7621], ["O", 0.9338, 0.298, 0.6208], ["O", 0.2747, 0.9607, 0.8266], ["P", 0.2642, 0.7111, 0.8731], ["O", 0.8356, 0.3508, 0.9292], ["O", 0.1409, 0.9693, 0.7039], ["O", 0.9747, 0.7905, 0.9283], ["P", 0.6527, 0.8606, 0.9373], ["Hf", 0.0846, 0.8439, 0.7378], ["O", 0.8033, 0.1672, 0.6608], ["O", 0.8642, 0.4414, 0.7431], ["O", 0.3161, 0.9253, 0.6179], ["O", 0.1382, 0.8114, 0.5791], ["P", 0.0221, 0.8304, 0.5915], ["O", 0.3674, 0.204, 0.5827], ["O", 0.3845, 0.6851, 0.5851], ["P", 0.0088, 0.6229, 0.7899], ["O", 0.0521, 0.3513, 0.9299], ["O", 0.2429, 0.8001, 0.7473], ["P", 0.7825, 0.2092, 0.6352], ["O", 0.0024, 0.4774, 0.9655], ["O", 0.7172, 0.9311, 0.843], ["O", 0.5335, 0.7027, 0.9308], ["O", 0.0969, 0.7189, 0.8165], ["O", 0.5845, 0.2048, 0.9203], ["O", 0.3854, 0.06, 0.8702], ["O", 0.6773, 0.0967, 0.6158], ["O", 0.9277, 0.011, 0.8092], ["P", 0.3477, 0.1023, 0.8439], ["O", 0.8033, 0.8982, 0.6954], ["O", 0.6665, 0.3384, 0.9632], ["O", 0.2026, 0.8562, 0.9661], ["O", 0.4901, 0.0274, 0.585], ["O", 0.4953, 0.8654, 0.6211], ["O", 0.8716, 0.5374, 0.8856], ["Hf", 0.9765, 0.7551, 0.8879], ["O", 0.7289, 0.3219, 0.6349], ["O", 0.8094, 0.7085, 0.966], ["P", 0.4204, 0.5891, 0.9491], ["O", 0.696, 0.5736, 0.6311], ["O", 0.6355, 0.3341, 0.5822], ["O", 0.3382, 0.9742, 0.9256], ["P", 0.0597, 0.0011, 0.8628], ["O", 0.1671, 0.2242, 0.7724], ["O", 0.1827, 0.2195, 0.9208], ["O", 0.1204, 0.3394, 0.5853], ["P", 0.6352, 0.651, 0.6435], ["O", 0.6286, 0.9581, 0.9216], ["O", 0.233, 0.0321, 0.7599], ["O", 0.5501, 0.6138, 0.6671], ["O", 0.2585, 0.153, 0.6672], ["O", 0.0042, 0.7312, 0.7725], ["O", 0.9994, 0.9763, 0.7502], ["O", 0.0565, 0.8382, 0.6211], ["O", 0.2038, 0.104, 0.8506], ["O", 0.8691, 0.2109, 0.9644], ["O", 0.2279, 0.5663, 0.8765], ["O", 0.9864, 0.9642, 0.9634], ["P", 0.871, 0.0406, 0.8321], ["O", 0.4953, 0.1071, 0.6377], ["P", 0.5733, 0.2733, 0.644], ["O", 0.4668, 0.9934, 0.9664], ["O", 0.3305, 0.1197, 0.9644], ["P", 0.6702, 0.0517, 0.8434], ["P", 0.2763, 0.7184, 0.7668], ["O", 0.1572, 0.6825, 0.637], ["P", 0.5034, 0.333, 0.592], ["O", 0.5994, 0.4043, 0.8764], ["Hf", 0.494, 0.0224, 0.8969], ["P", 0.9398, 0.3464, 0.9487], ["P", 0.5172, 0.7663, 0.6016], ["P", 0.8984, 0.8307, 0.9473], ["O", 0.5031, 0.4661, 0.5836], ["O", 0.5554, 0.3065, 0.6703], ["O", 0.4886, 0.5239, 0.9652], ["P", 0.7809, 0.3798, 0.7197], ["O", 0.3512, 0.6528, 0.9654], ["O", 0.6591, 0.0848, 0.8721], ["O", 0.6455, 0.8516, 0.5841], ["O", 0.3305, 0.8238, 0.7942], ["O", 0.0062, 0.9661, 0.6634], ["O", 0.0293, 0.9683, 0.5832], ["O", 0.8629, 0.1817, 0.5792], ["P", 0.159, 0.0114, 0.6752], ["P", 0.2549, 0.8165, 0.8194], ["O", 0.1827, 0.3227, 0.9662], ["O", 0.8879, 0.5009, 0.8003], ["P", 0.1829, 0.3282, 0.9362], ["O", 0.8682, 0.7227, 0.7271], ["O", 0.6537, 0.8782, 0.9668], ["P", 0.4926, 0.0067, 0.6146], ["O", 0.1521, 0.7508, 0.8804], ["O", 0.7923, 0.8616, 0.9306], ["O", 0.5011, 0.3202, 0.6222], ["O", 0.3137, 0.4821, 0.9295], ["O", 0.0664, 0.9788, 0.8918], ["P", 0.8531, 0.8574, 0.6729], ["O", 0.869, 0.7181, 0.6774], ["P", 0.6844, 0.3366, 0.9337], ["O", 0.1298, 0.5969, 0.7785], ["O", 0.8778, 0.7069, 0.584], ["O", 0.1921, 0.8968, 0.6615], ["P", 0.3335, 0.9872, 0.9547]]}, "structure_after_r2scan": {"lattice_angstrom": [[9.567, 5.524, 0.0], [-9.567, 5.524, 0.0], [0.0, 0.0, 51.235]], "sites_fractional": [["Ga", 0.9974, 0.4959, 0.5472], ["Ga", 0.1669, 0.8321, 0.544], ["Ga", 0.0011, 0.9961, 0.5481], ["Ga", 0.1616, 0.3334, 0.5493], ["Ga", 0.3391, 0.6683, 0.5494], ["Ga", 0.3341, 0.1678, 0.5472], ["Ga", 0.4993, 0.4954, 0.5478], ["Ga", 0.6646, 0.8341, 0.5485], ["Ga", 0.4985, 0.0022, 0.5493], ["Ga", 0.6659, 0.3337, 0.5467], ["Ga", 0.8371, 0.6696, 0.5479], ["Ga", 0.8342, 0.1647, 0.5442], ["N", 0.1694, 0.662, 0.5359], ["N", 0.3349, 0.0021, 0.5349], ["N", 0.1652, 0.168, 0.5366], ["N", 0.3323, 0.4982, 0.5367], ["N", 0.4997, 0.8369, 0.5356], ["N", 0.4998, 0.3328, 0.5334], ["N", 0.6659, 0.6664, 0.5367], ["N", 0.8334, 0.9945, 0.5353], ["N", 0.6651, 0.1656, 0.5354], ["N", 0.8333, 0.5014, 0.5354], ["N", 0.9994, 0.833, 0.5329], ["N", 0.0015, 0.3337, 0.5331], ["Ga", 0.1674, 0.665, 0.4973], ["Ga", 0.3346, 0.0013, 0.4969], ["Ga", 0.1662, 0.1672, 0.4977], ["Ga", 0.3327, 0.4994, 0.4979], ["Ga", 0.4998, 0.8342, 0.4975], ["Ga", 0.4999, 0.3335, 0.4964], ["Ga", 0.6667, 0.6666, 0.4978], ["Ga", 0.8335, 0.9981, 0.4971], ["Ga", 0.6654, 0.1662, 0.4971], ["Ga", 0.8334, 0.5005, 0.4972], ["Ga", 0.9992, 0.8334, 0.4961], ["Ga", 0.0012, 0.334, 0.4962], ["N", 0.0, 0.5, 0.4844], ["N", 0.1667, 0.8333, 0.4844], ["N", 0.0, 0.0, 0.4844], ["N", 0.1667, 0.3333, 0.4844], ["N", 0.3333, 0.6667, 0.4844], ["N", 0.3333, 0.1667, 0.4844], ["N", 0.5, 0.5, 0.4844], ["N", 0.6667, 0.8333, 0.4844], ["N", 0.5, 0.0, 0.4844], ["N", 0.6667, 0.3333, 0.4844], ["N", 0.8333, 0.6667, 0.4844], ["N", 0.8333, 0.1667, 0.4844], ["Ga", 0.0, 0.5, 0.4462], ["Ga", 0.1667, 0.8333, 0.4462], ["Ga", 0.0, 0.0, 0.4462], ["Ga", 0.1667, 0.3333, 0.4462], ["Ga", 0.3333, 0.6667, 0.4462], ["Ga", 0.3333, 0.1667, 0.4462], ["Ga", 0.5, 0.5, 0.4462], ["Ga", 0.6667, 0.8333, 0.4462], ["Ga", 0.5, 0.0, 0.4462], ["Ga", 0.6667, 0.3333, 0.4462], ["Ga", 0.8333, 0.6667, 0.4462], ["Ga", 0.8333, 0.1667, 0.4462], ["N", 0.1667, 0.6667, 0.4338], ["N", 0.3333, 1.0, 0.4338], ["N", 0.1667, 0.1667, 0.4338], ["N", 0.3333, 0.5, 0.4338], ["N", 0.5, 0.8333, 0.4338], ["N", 0.5, 0.3333, 0.4338], ["N", 0.6667, 0.6667, 0.4338], ["N", 0.8333, 1.0, 0.4338], ["N", 0.6667, 0.1667, 0.4338], ["N", 0.8333, 0.5, 0.4338], ["N", 0.0, 0.8333, 0.4338], ["N", 1.0, 0.3333, 0.4338], ["Ga", 0.1667, 0.6667, 0.3956], ["Ga", 0.3333, 1.0, 0.3956], ["Ga", 0.1667, 0.1667, 0.3956], ["Ga", 0.3333, 0.5, 0.3956], ["Ga", 0.5, 0.8333, 0.3956], ["Ga", 0.5, 0.3333, 0.3956], ["Ga", 0.6667, 0.6667, 0.3956], ["Ga", 0.8333, 1.0, 0.3956], ["Ga", 0.6667, 0.1667, 0.3956], ["Ga", 0.8333, 0.5, 0.3956], ["Ga", 0.0, 0.8333, 0.3956], ["Ga", 1.0, 0.3333, 0.3956], ["N", 0.0, 0.5, 0.3831], ["N", 0.1667, 0.8333, 0.3831], ["N", 0.0, 0.0, 0.3831], ["N", 0.1667, 0.3333, 0.3831], ["N", 0.3333, 0.6667, 0.3831], ["N", 0.3333, 0.1667, 0.3831], ["N", 0.5, 0.5, 0.3831], ["N", 0.6667, 0.8333, 0.3831], ["N", 0.5, 0.0, 0.3831], ["N", 0.6667, 0.3333, 0.3831], ["N", 0.8333, 0.6667, 0.3831], ["N", 0.8333, 0.1667, 0.3831], ["Ga", 0.0, 0.5, 0.3449], ["Ga", 0.1667, 0.8333, 0.3449], ["Ga", 0.0, 0.0, 0.3449], ["Ga", 0.1667, 0.3333, 0.3449], ["Ga", 0.3333, 0.6667, 0.3449], ["Ga", 0.3333, 0.1667, 0.3449], ["Ga", 0.5, 0.5, 0.3449], ["Ga", 0.6667, 0.8333, 0.3449], ["Ga", 0.5, 0.0, 0.3449], ["Ga", 0.6667, 0.3333, 0.3449], ["Ga", 0.8333, 0.6667, 0.3449], ["Ga", 0.8333, 0.1667, 0.3449], ["N", 0.1667, 0.6667, 0.3324], ["N", 0.3333, 1.0, 0.3324], ["N", 0.1667, 0.1667, 0.3324], ["N", 0.3333, 0.5, 0.3324], ["N", 0.5, 0.8333, 0.3324], ["N", 0.5, 0.3333, 0.3324], ["N", 0.6667, 0.6667, 0.3324], ["N", 0.8333, 1.0, 0.3324], ["N", 0.6667, 0.1667, 0.3324], ["N", 0.8333, 0.5, 0.3324], ["N", 0.0, 0.8333, 0.3324], ["N", 1.0, 0.3333, 0.3324], ["H", 0.3333, 1.0, 0.3125], ["H", 0.1667, 0.1667, 0.3125], ["H", 0.3333, 0.5, 0.3125], ["H", 0.5, 0.8333, 0.3125], ["H", 0.6667, 0.6667, 0.3125], ["H", 0.6667, 0.1667, 0.3125], ["H", 0.8333, 0.5, 0.3125], ["H", 0.0, 0.8333, 0.3125], ["H", 1.0, 0.3333, 0.3125], ["Ga", 0.0016, 0.4996, 0.0009], ["Ga", 0.1714, 0.8371, 0.0009], ["Ga", 0.0007, 0.9974, 0.9992], ["Ga", 0.1681, 0.3319, 0.0017], ["Ga", 0.3347, 0.6666, 0.0011], ["Ga", 0.3329, 0.1622, 0.9995], ["Ga", 0.4986, 0.5025, 0.0007], ["Ga", 0.666, 0.8366, 0.0011], ["Ga", 0.498, 0.9992, 0.001], ["Ga", 0.6663, 0.3337, 0.9988], ["Ga", 0.8329, 0.6721, 0.9998], ["Ga", 0.837, 0.1702, 0.0], ["N", 0.1675, 0.6667, 0.0121], ["N", 0.3348, 0.0015, 0.0146], ["N", 0.1664, 0.163, 0.012], ["N", 0.3326, 0.4994, 0.0135], ["N", 0.499, 0.8336, 0.0134], ["N", 0.4998, 0.3345, 0.0111], ["N", 0.6656, 0.6689, 0.0127], ["N", 0.8363, 0.003, 0.0119], ["N", 0.6688, 0.1685, 0.0116], ["N", 0.8333, 0.5028, 0.0111], ["N", 0.0017, 0.833, 0.0125], ["N", 0.0024, 0.334, 0.0134], ["Ga", 0.167, 0.6671, 0.0506], ["Ga", 0.3335, 0.0004, 0.0515], ["Ga", 0.1667, 0.1654, 0.0504], ["Ga", 0.3333, 0.5, 0.0512], ["Ga", 0.4997, 0.8336, 0.0511], ["Ga", 0.4996, 0.333, 0.0501], ["Ga", 0.6666, 0.667, 0.0508], ["Ga", 0.8344, 0.0009, 0.0505], ["Ga", 0.6669, 0.1669, 0.0503], ["Ga", 0.8331, 0.5006, 0.0502], ["Ga", 0.0005, 0.8335, 0.0506], ["Ga", 0.0004, 0.3332, 0.0511], ["N", 0.0, 0.5, 0.0632], ["N", 0.1667, 0.8333, 0.0632], ["N", 0.0, 0.0, 0.0632], ["N", 0.1667, 0.3333, 0.0632], ["N", 0.3333, 0.6667, 0.0632], ["N", 0.3333, 0.1667, 0.0632], ["N", 0.5, 0.5, 0.0632], ["N", 0.6667, 0.8333, 0.0632], ["N", 0.5, 0.0, 0.0632], ["N", 0.6667, 0.3333, 0.0632], ["N", 0.8333, 0.6667, 0.0632], ["N", 0.8333, 0.1667, 0.0632], ["Ga", 0.0, 0.5, 0.1014], ["Ga", 0.1667, 0.8333, 0.1014], ["Ga", 0.0, 0.0, 0.1014], ["Ga", 0.1667, 0.3333, 0.1014], ["Ga", 0.3333, 0.6667, 0.1014], ["Ga", 0.3333, 0.1667, 0.1014], ["Ga", 0.5, 0.5, 0.1014], ["Ga", 0.6667, 0.8333, 0.1014], ["Ga", 0.5, 0.0, 0.1014], ["Ga", 0.6667, 0.3333, 0.1014], ["Ga", 0.8333, 0.6667, 0.1014], ["Ga", 0.8333, 0.1667, 0.1014], ["N", 0.1667, 0.6667, 0.1139], ["N", 0.3333, 1.0, 0.1139], ["N", 0.1667, 0.1667, 0.1139], ["N", 0.3333, 0.5, 0.1139], ["N", 0.5, 0.8333, 0.1139], ["N", 0.5, 0.3333, 0.1139], ["N", 0.6667, 0.6667, 0.1139], ["N", 0.8333, 1.0, 0.1139], ["N", 0.6667, 0.1667, 0.1139], ["N", 0.8333, 0.5, 0.1139], ["N", 0.0, 0.8333, 0.1139], ["N", 1.0, 0.3333, 0.1139], ["Ga", 0.1667, 0.6667, 0.1521], ["Ga", 0.3333, 1.0, 0.1521], ["Ga", 0.1667, 0.1667, 0.1521], ["Ga", 0.3333, 0.5, 0.1521], ["Ga", 0.5, 0.8333, 0.1521], ["Ga", 0.5, 0.3333, 0.1521], ["Ga", 0.6667, 0.6667, 0.1521], ["Ga", 0.8333, 1.0, 0.1521], ["Ga", 0.6667, 0.1667, 0.1521], ["Ga", 0.8333, 0.5, 0.1521], ["Ga", 0.0, 0.8333, 0.1521], ["Ga", 1.0, 0.3333, 0.1521], ["N", 0.0, 0.5, 0.1646], ["N", 0.1667, 0.8333, 0.1646], ["N", 0.0, 0.0, 0.1646], ["N", 0.1667, 0.3333, 0.1646], ["N", 0.3333, 0.6667, 0.1646], ["N", 0.3333, 0.1667, 0.1646], ["N", 0.5, 0.5, 0.1646], ["N", 0.6667, 0.8333, 0.1646], ["N", 0.5, 0.0, 0.1646], ["N", 0.6667, 0.3333, 0.1646], ["N", 0.8333, 0.6667, 0.1646], ["N", 0.8333, 0.1667, 0.1646], ["Ga", 0.0, 0.5, 0.2028], ["Ga", 0.1667, 0.8333, 0.2028], ["Ga", 0.0, 0.0, 0.2028], ["Ga", 0.1667, 0.3333, 0.2028], ["Ga", 0.3333, 0.6667, 0.2028], ["Ga", 0.3333, 0.1667, 0.2028], ["Ga", 0.5, 0.5, 0.2028], ["Ga", 0.6667, 0.8333, 0.2028], ["Ga", 0.5, 0.0, 0.2028], ["Ga", 0.6667, 0.3333, 0.2028], ["Ga", 0.8333, 0.6667, 0.2028], ["Ga", 0.8333, 0.1667, 0.2028], ["N", 0.1667, 0.6667, 0.2153], ["N", 0.3333, 1.0, 0.2153], ["N", 0.1667, 0.1667, 0.2153], ["N", 0.3333, 0.5, 0.2153], ["N", 0.5, 0.8333, 0.2153], ["N", 0.5, 0.3333, 0.2153], ["N", 0.6667, 0.6667, 0.2153], ["N", 0.8333, 1.0, 0.2153], ["N", 0.6667, 0.1667, 0.2153], ["N", 0.8333, 0.5, 0.2153], ["N", 0.0, 0.8333, 0.2153], ["N", 1.0, 0.3333, 0.2153], ["H", 0.3333, 1.0, 0.2352], ["H", 0.1667, 0.1667, 0.2352], ["H", 0.3333, 0.5, 0.2352], ["H", 0.5, 0.8333, 0.2352], ["H", 0.6667, 0.6667, 0.2352], ["H", 0.6667, 0.1667, 0.2352], ["H", 0.8333, 0.5, 0.2352], ["H", 0.0, 0.8333, 0.2352], ["H", 1.0, 0.3333, 0.2352], ["O", 0.2822, 0.7378, 0.8455], ["O", 0.7055, 0.4756, 0.9223], ["O", 0.7095, 0.4698, 0.7119], ["O", 0.9581, 0.4379, 0.5816], ["O", 0.8062, 0.1483, 0.8294], ["O", 0.9818, 0.8603, 0.8499], ["P", 0.72, 0.5175, 0.8887], ["P", 0.1716, 0.7973, 0.6336], ["O", 0.7465, 0.6686, 0.8906], ["O", 0.3916, 0.8259, 0.8885], ["O", 0.9782, 0.6311, 0.7148], ["O", 0.5365, 0.6644, 0.6203], ["O", 0.5297, 0.992, 0.8281], ["O", 0.7483, 0.7877, 0.6507], ["P", 0.9713, 0.3135, 0.5916], ["O", 0.4371, 0.2061, 0.8264], ["P", 0.1359, 0.0657, 0.7666], ["P", 0.8393, 0.6248, 0.7125], ["O", 0.5507, 0.2198, 0.7268], ["O", 0.9742, 0.0892, 0.8512], ["O", 0.322, 0.6125, 0.7673], ["O", 0.927, 0.2889, 0.6208], ["O", 0.2592, 0.941, 0.8287], ["P", 0.249, 0.7138, 0.877], ["O", 0.8417, 0.3531, 0.9285], ["O", 0.1293, 0.9125, 0.7064], ["O", 0.9773, 0.8045, 0.9269], ["P", 0.6516, 0.8652, 0.9372], ["Hf", 0.0567, 0.8099, 0.7427], ["O", 0.7872, 0.1492, 0.6599], ["O", 0.783, 0.3964, 0.753], ["O", 0.3091, 0.9092, 0.6199], ["O", 0.1434, 0.8229, 0.5789], ["P", 0.0212, 0.8302, 0.5915], ["O", 0.3655, 0.1997, 0.5827], ["O", 0.3853, 0.6789, 0.5848], ["P", 0.9722, 0.5991, 0.7962], ["O", 0.0543, 0.3448, 0.9295], ["O", 0.2014, 0.7481, 0.7507], ["P", 0.7732, 0.1981, 0.6346], ["O", 0.0091, 0.4768, 0.965], ["O", 0.7155, 0.9253, 0.8428], ["O", 0.5321, 0.7077, 0.9303], ["O", 0.0709, 0.7003, 0.8215], ["O", 0.5902, 0.2094, 0.92], ["O", 0.3854, 0.0652, 0.8697], ["O", 0.6706, 0.0905, 0.6142], ["O", 0.9024, 0.9988, 0.8046], ["P", 0.3412, 0.0926, 0.8426], ["O", 0.7877, 0.8897, 0.6973], ["O", 0.6742, 0.3425, 0.9629], ["O", 0.2013, 0.8613, 0.9656], ["O", 0.4744, 0.0108, 0.585], ["O", 0.4936, 0.8577, 0.6211], ["O", 0.8708, 0.5484, 0.8835], ["Hf", 0.9661, 0.7664, 0.8861], ["O", 0.7227, 0.313, 0.6343], ["O", 0.8146, 0.7132, 0.9652], ["P", 0.4214, 0.5928, 0.9487], ["O", 0.7051, 0.5744, 0.6259], ["O", 0.6317, 0.3297, 0.5821], ["O", 0.3383, 0.9831, 0.9253], ["P", 0.0531, 0.011, 0.8601], ["O", 0.1781, 0.1983, 0.7791], ["O", 0.1951, 0.2212, 0.9215], ["O", 0.1195, 0.3398, 0.5853], ["P", 0.6326, 0.6281, 0.6422], ["O", 0.6291, 0.9637, 0.9216], ["O", 0.2102, 0.9821, 0.7681], ["O", 0.5336, 0.5543, 0.6632], ["O", 0.2438, 0.0928, 0.6684], ["O", 0.9712, 0.705, 0.7775], ["O", 0.011, 0.9799, 0.7494], ["O", 0.0527, 0.8329, 0.621], ["O", 0.2032, 0.105, 0.8493], ["O", 0.8695, 0.2106, 0.964], ["O", 0.2023, 0.5707, 0.8849], ["O", 0.9857, 0.9704, 0.9631], ["P", 0.8582, 0.0363, 0.8282], ["O", 0.4887, 0.0996, 0.6368], ["P", 0.5678, 0.2636, 0.6442], ["O", 0.4656, 0.994, 0.966], ["O", 0.3335, 0.1253, 0.9644], ["P", 0.6568, 0.036, 0.8429], ["P", 0.2314, 0.6694, 0.7715], ["O", 0.1361, 0.6539, 0.6288], ["P", 0.5006, 0.3291, 0.5924], ["O", 0.597, 0.4021, 0.8769], ["Hf", 0.494, 0.0291, 0.8959], ["P", 0.9438, 0.3455, 0.9481], ["P", 0.5163, 0.7585, 0.602], ["P", 0.8997, 0.8377, 0.9467], ["O", 0.4977, 0.4604, 0.5835], ["O", 0.5526, 0.2957, 0.6705], ["O", 0.493, 0.5311, 0.9649], ["P", 0.6775, 0.349, 0.7326], ["O", 0.35, 0.654, 0.965], ["O", 0.6566, 0.0807, 0.8713], ["O", 0.6443, 0.844, 0.5843], ["O", 0.2971, 0.7865, 0.7971], ["O", 0.9875, 0.9148, 0.6677], ["O", 0.0205, 0.9649, 0.5834], ["O", 0.8658, 0.1742, 0.5789], ["P", 0.1419, 0.9556, 0.678], ["P", 0.2305, 0.7922, 0.8226], ["O", 0.1884, 0.326, 0.9663], ["O", 0.8494, 0.4851, 0.8079], ["P", 0.1888, 0.3283, 0.9363], ["O", 0.8358, 0.7161, 0.7339], ["O", 0.6518, 0.8801, 0.9667], ["P", 0.4838, 0.9951, 0.6148], ["O", 0.1463, 0.7693, 0.8816], ["O", 0.7911, 0.8662, 0.9304], ["O", 0.4981, 0.3158, 0.6225], ["O", 0.3163, 0.4838, 0.9292], ["O", 0.046, 0.9918, 0.8894], ["P", 0.8314, 0.8261, 0.6776], ["O", 0.8196, 0.6775, 0.6848], ["P", 0.6909, 0.341, 0.9333], ["O", 0.0838, 0.5598, 0.7847], ["O", 0.8814, 0.7034, 0.5831], ["O", 0.1636, 0.835, 0.6626], ["P", 0.3337, 0.9919, 0.9543]]}, "definitions": "The barrier for holes is the channel's valence edge less the insulator's, and that for electrons is the insulator's conduction edge less the channel's. By our own rule, the glass's valence edge passes over one filled level for every 20 anions, which in oxides usually puts it 0.2 to 0.7 eV under the highest, and with nitrogen can put it further. Its conduction edge passes over up to as many empty levels that are spread over fewer than ten atoms.", "notes_on_the_results": {"why_null": "Most of this design's stacks have no gap, so charge can cross their interfaces and pin the line-up. The mean barriers are left null, as are those of each stack with no gap."}, "run_times": ["r²SCAN and HSE06 on the channel's crystal (4 atoms): 11 s on 16 vCPUs (Intel Xeon).", "melt, quench and vibrations of the glass with PET-MAD, 6 runs (107 atoms): 2,508 to 2,619 s each on 4 vCPUs (AMD EPYC).", "r²SCAN relaxation of the glass in the DFT code, 6 runs (107 atoms): 429 to 899 s each on 16 vCPUs (AMD EPYC, Intel Xeon).", "levels of the glass in the DFT code, once with HSE06 and twice with dielectric-dependent PBE0, 6 runs (107 atoms): 278 to 500 s each on 16 vCPUs (AMD EPYC, Intel Xeon).", "melt and quench of the insulator on the channel with PET-MAD, 10 runs (291 atoms): 682 to 1,903 s each on 16 vCPUs (AMD EPYC, Intel Xeon).", "r²SCAN relaxation of the stack in the DFT code, 10 runs (381 atoms): 729 to 1,370 s each on 16 vCPUs (AMD EPYC, Intel Xeon)."]}